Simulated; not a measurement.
{"formula": "Sm2Mn3Sb4S12", "space_group": "P-1", "property": "relaxed structure and ground state", "method": {"name": "revPBE+D3", "program": "our DFT code", "in_general": "The crystal is relaxed with density functional theory in our DFT code, a plane-wave PAW code, using revPBE+D3, with spin. That is revPBE, a GGA functional, with the D3(BJ) correction for dispersion forces. DFT starts from a learned potential's guess (PET-MAD or PET-OMat) where that lies near the starting structure, and from the starting structure too where the guess goes far. A few collinear magnetic orders are tried wherever a moment survives, and the relaxation keeps the starting symmetry unless such an order lowers it. All this is at 0 K, for perfectly ordered crystals, without zero-point energy, spin–orbit coupling or a Hubbard U.", "caveats": ["Sm's empty 4f level may really lie below the conduction band, and narrow the gap.", "Holding 4f in the core can leave false steps in formation energy against La and Lu, which keep it in the valence. We haven't measured them in revPBE+D3. A frozen 4f shell overstates the lanthanides' contraction. In our r²SCAN tests against measured cells, insulators' volumes were typically 2% too large with Pr or Nd and 1 to 2% too small with Dy to Tm, against 0.5% too large with Y, La or Lu.", "Our PAW files hold the 4f electrons of Sm in the core, as those of a trivalent ion, so its 4f moments and levels are left out unless a method treats that shell by name."]}, "notes": ["Sm is calculated as trivalent, with its 4f electrons held in the core, so their moment and levels are left out. Its PAW file is pslibrary's, regenerated by Quantum ESPRESSO 7.5's atomic code with an added f projector that was set by agreement with VASP."], "caution": "Some of these results are doubtful; see the notes after them.", "structure": {"cell": {"a": 3.798, "b": 9.873, "c": 11.762, "alpha": 83.51, "beta": 80.86, "gamma": 78.92}, "sites": [["Sm", "2i", 0.2393, 0.6604, 0.8596], ["Mn", "1a", 0, 0, 0], ["Mn", "2i", 0.2267, 0.981, 0.6186], ["Sb", "2i", 0.108, 0.3375, 0.4644], ["Sb", "2i", 0.46, 0.2661, 0.8089], ["S", "2i", 0.0578, 0.0771, 0.801], ["S", "2i", 0.1704, 0.5577, 0.1036], ["S", "2i", 0.2567, 0.1917, 0.2969], ["S", "2i", 0.3376, 0.8591, 0.4461], ["S", "2i", 0.398, 0.1797, 0.0235], ["S", "2i", 0.4098, 0.5242, 0.648]], "relaxed_in": "revPBE+D3", "starting_structure": "a measured one from the Crystallography Open Database", "before_relaxation": {"space_group": "C2/m", "cell": {"a": 19.878, "b": 3.903, "c": 14.875, "beta": 126.63}, "sites": [["Sm", "4i", 0.24, 0, 0.1333], ["Mn", "2a", 0, 0, 0], ["Mn", "4i", 0.1987, 0, 0.3779], ["Sb", "4i", 0.1056, 0, 0.551], ["Sb", "4i", 0.4627, 0, 0.1893], ["S", "4i", 0.0561, 0, 0.1966], ["S", "4i", 0.1702, 0, 0.8946], ["S", "4i", 0.2549, 0, 0.7081], ["S", "4i", 0.348, 0, 0.5503], ["S", "4i", 0.3959, 0, 0.9754], ["S", "4i", 0.4107, 0, 0.346]]}}, "values": {"volume_Å3_per_atom": 20.28, "density_g_per_cm3": 5.22, "formation_energy_eV_per_atom": -0.971, "band_gap_eV": 0.56, "least_direct_gap_eV": 0.78, "magnetic_order_without_4f_moments": "antiferromagnetic", "net_spin_moment_without_4f_moments_μB_per_formula_unit": 0.0, "largest_atomic_spin_moment_without_4f_moments_μB": 3.94}, "measured": ["Measured at an unlisted temperature, in space group C2/m: a = 19.878 Å, b = 3.903 Å, c = 14.875 Å and β = 126.63° (Zhao et al., Inorganic Chemistry, 2010; COD 4316011). The relaxed volume is 8.1% smaller. The relaxed crystal is less symmetric than the measured one: its cell's shape differs by strains of up to 0.4%, and its atoms are displaced by up to 0.19 Å."], "notes_on_the_results": {"notes": ["Relaxed Sm₂Mn₃Sb₄S₁₂: space group P-1, 21 atoms in the primitive cell, 20.28 Å³ per atom, 5.22 g/cm³", "The crystal began in space group C2/m with 21 atoms in the primitive cell, and lost some of that symmetry.", "Neighbours: Sm has 8 S at 2.84 to 2.92 Å. Mn1 and Mn2 have 6 S at 2.37 to 2.74 Å [MnS₆ octahedron, uneven bonds, angles 83 to 98°]. Sb1 has 5 S at 2.50 to 2.83 Å. Sb2 has 7 S at 2.56 to 3.29 Å. S1 has 2 Mn at 2.37 and 2.39 Å (139° apart) and 2 Sb at 2.64 and 2.65 Å. S2 has 2 Sb at 2.80 Å and 3 Sm (1 at 2.84, 1 at 2.85 and 1 at 2.92 Å). S3 and S5 have 1 Sb at 2.50 to 2.56 Å, 2 Mn at 2.59 to 2.74 Å and 2 Sm at 2.87 to 2.92 Å. S4 has 3 Mn (1 at 2.41, 1 at 2.48 and 1 at 2.57 Å) and 3 Sb (1 at 2.82, 1 at 2.83 and 1 at 3.29 Å). S6 has 3 Sb (1 at 2.60, 1 at 2.62 and 1 at 2.99 Å) and 1 Sm at 2.89 Å. The shortest Mn–Mn distance is 3.23 Å, Sb–Sb 3.32 Å, Mn–Sb 3.75 Å, Sm–Mn 3.79 Å, Sm–Sm 3.80 Å and Sm–Sb 3.91 Å.", "Formation energy: −0.971 eV per atom, from rhombohedral Sm (space group R-3m), antiferromagnetic γ-Mn (space group I4/mmm, not its usual form), rhombohedral Sb (space group R-3m) and orthorhombic S₈ (space group Fddd).", "D3's coefficients for Mn aren't steady in this crystal. As its lengths go from 85% to 102%, their change moves D3's energy by 114 meV per atom, by the program s-dftd3. In our tests of HSE06+D3, crystals in which it moved by over 8 meV per atom typically came out 2% larger in volume than in r²SCAN+rVV10, and others 3% smaller. So this cell and its energy may be false.", "Holding 4f in the core can leave false steps in formation energy against La and Lu, which keep it in the valence. We haven't measured them in revPBE+D3. A frozen 4f shell overstates the lanthanides' contraction. In our r²SCAN tests against measured cells, insulators' volumes were typically 2% too large with Pr or Nd and 1 to 2% too small with Dy to Tm, against 0.5% too large with Y, La or Lu. Sm's empty 4f level may really lie below the conduction band, and narrow the gap.", "Magnetism: antiferromagnetic, with no net moment. Spins are opposed in all of the Mn2–Mn2 pairs at 3.23 Å and in none at 3.45 Å. The spins form alternating (−1 1 2) layers, 2.7 Å apart. The moments within atomic spheres, whose radii are about 0.4 of each atom's shortest bond and so grow with it, are Mn1 ±3.94, Mn2 ±3.92 μB. Sm's 4f moment is left out, since its 4f electrons are held in the core.", "This is the lowest state found from 13 collinear starts. On the structure relaxed from parallel spins, rougher runs with fewer k-points give the states these energies in meV per Mn, by the share of pairs that are opposed: this order (half of Mn2–Mn2 at 3.45 Å, all of Mn1–Mn2 at 4.41 Å and none of Mn2–Mn2 at 9.88 Å), −77; half of Mn2–Mn2 at 3.45 Å, all of Mn1–Mn2 at 4.41 Å and all of Mn2–Mn2 at 9.88 Å, −77; all of Mn2–Mn2 at 3.45 Å, all of Mn1–Mn2 at 4.41 Å and none of Mn2–Mn2 at 9.88 Å, −61; parallel, 0. With each relaxed and with the full k-points, this state lies 89 meV per Mn below parallel spins. The list leaves out further states, from −60 up. In the list, the state at 0 is a metal.", "Band gap (revPBE+D3): 0.56 eV, indirect. The least direct gap is 0.78 eV. That is in the zone of the magnetic cell, which is twice as large as the crystal's primitive cell and folds its bands."], "on_the_method": {"caveats": ["D3's coefficients for Mn aren't steady in this crystal. As its lengths go from 85% to 102%, their change moves D3's energy by 114 meV per atom, by the program s-dftd3. In our tests of HSE06+D3, crystals in which it moved by over 8 meV per atom typically came out 2% larger in volume than in r²SCAN+rVV10, and others 3% smaller. So this cell and its energy may be false.", "D3's coefficients change steeply with this crystal's size, which may have given it a false cell, energy, modulus or magnetic order."]}}, "run_times": {"this_calculation": ["The learned potential PET-OMat, first guess at the structure, which DFT may not use (21 atoms): 16 s on 4 vCPUs (AMD EPYC).", "Our DFT code, revPBE+D3 single point (21 atoms, 24 k-points, spin-polarised): 48 s on 4 vCPUs (AMD EPYC).", "Our DFT code, revPBE+D3 single point, 17 runs (spin-polarised): from 21 s to 60 s (both of those: 42 atoms, 40 k-points, light settings) on 16 vCPUs, summing to 13 min.", "Our DFT code, revPBE+D3 relaxation, 3 runs (spin-polarised): from 64 s (21 atoms, 96 k-points, 2 steps) to 8.9 min (42 atoms, 24 k-points, 21 steps) on 16 vCPUs (AMD EPYC), summing to 15 min.", "Our DFT code, revPBE+D3 single point with band energies, 3 runs (42 atoms, 60 k-points, spin-polarised): from 98 s (bands at 15 k-points) to 4.4 min (bands at 131 k-points) on 16 vCPUs, summing to 8.6 min.", "s-dftd3, D3 dispersion energies at several volumes (42 atoms): 1 s on 4 vCPUs (Intel Xeon).", "Together these used 9.6 vCPU-hours."]}}